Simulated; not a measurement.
{"formula": "Ti3SeBr4Cl3", "space_group": "P3", "property": "magnetic ground state among collinear orders", "method": {"name": "r²SCAN+U+rVV10 (U = 1.4 eV on Ti)", "program": "dft", "known_error": "On oxides and halides with a U in our tests, it told rightly whether a magnet has a net moment or is an antiferromagnet in 158 of 184, missed measured ordered moments by 0.3 μB on average, and gave an order to 10 of 11 that really have none. Its competing phases and elements may have used any of our builds. Put on one zero, their energies agreed within 0.13 meV per atom in nine of ten, but about one magnetic run in fifty ended in another state."}, "notes": ["The moments are spins alone, and a site's is that within a sphere whose radius is about 0.4 of its atom's shortest bond.", "In our tests on five chlorides and bromides, the gap in r²SCAN with a U was up to 1.5 eV too narrow.", "A U can give moments to a compound with one d electron that really has none, as it does the metal SrVO₃, and VO₂, whose ions really pair.", "With a U, an order of the d orbitals can distort a crystal far more than it really does."], "caution": "Some of these results are doubtful; see the notes after them.", "values": {"magnetic_order": "ferromagnetic", "kind_of_order_is_decided_in_this_method": false, "net_moment_μB_per_formula_unit": 3.0, "magnetisation_T": 0.12, "site_moments_μB": {"Ti": 0.84}, "list_of_orders": [{"order": "spins opposed in 2/3 of the Ti–Ti pairs at 3.55 Å, 2/3 at 3.78 Å, all at 6.08 Å and 1/3 at 6.35 Å", "energy_meV_per_magnetic_atom": -0.2}, {"order": "spins opposed in 2/3 of the Ti–Ti pairs at 3.55 Å, 2/3 at 3.78 Å, none at 6.08 Å and 1/3 at 6.35 Å", "energy_meV_per_magnetic_atom": -0.2}, {"order": "parallel spins", "energy_meV_per_magnetic_atom": 0}, {"order": "spins opposed in 2/3 of the Ti–Ti pairs at 3.55 Å, 2/3 at 3.78 Å, none at 6.08 Å and 2/3 at 6.35 Å", "energy_meV_per_magnetic_atom": 0.3}]}, "structure": {"cell": {"a": 7.323, "c": 6.097}, "sites": [["Ti", "3d", 0.1589, 0.3234, 0], ["Se", "1a", 0, 0, 0.7526], ["Br", "1b", "1/3", "2/3", 0.2661], ["Br", "3d", 0.3312, 0.1736, 0.2516], ["Cl", "3d", 0.0188, 0.5064, 0.7896]], "relaxed_in": "r²SCAN+U+rVV10 (U = 1.4 eV on Ti)", "starting_structure": "a calculated one, made by putting other elements into a structure from the Materials Project or the Crystallography Open Database and relaxing it with the learned potential PET-OMat"}, "ground_state": {"method": "r²SCAN+U+rVV10", "program": "dft", "energy_above_hull_meV_per_atom": 14}, "notes_on_the_results": {"notes": ["By their coarse meshes of k-points, the list's energies can be several meV off.", "The crystal's relaxation began in space group P3m1 with 11 atoms in the primitive cell, and didn't keep that symmetry.", "The magnetic order is undecided, since an order that lay near or below parallel spins in rougher runs has no final run on this structure. The values are for the lowest that has one.", "This is the lowest state found from 15 collinear starts. The list's distances and energies, per Ti, are from rougher runs with fewer k-points, on the structure to which parallel spins first relaxed. With the two compared states relaxed and with the full k-points, the best other state lies 2.9 meV per Ti higher. The list leaves out further states, from +1.0 up.", "Parallel spins gain 13.3 meV per Ti by a distortion that changes the crystal's symmetry, to which an opposed order led.", "Another order, which lay 0.2 meV per Ti below parallel spins in the rougher runs, has no final run on this state's structure. So their lead may be smaller.", "The electrons with a U may settle in several states, and this is the lowest that a search found in this cell. The orbitals with a U have less symmetry than the starting structure, and the atoms were free to follow."]}}